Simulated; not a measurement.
{"formula": "Y4Zr3O12", "space_group": "P-1", "property": "Bader charges", "method": {"name": "r²SCAN, with Bader's analysis of the density", "program": "our DFT code", "known_error": "In our tests on over 100 crystals, our DFT code's and VASP's mean charges of an element differed by 0.01 e in the median, and by about 0.3 e at most, in perchlorates, where our DFT code's match a calculation with all the electrons."}, "notes": ["A Bader charge is not an oxidation state: in a salt it's usually smaller, and in an alloy it also counts how the atoms share the space.", "Our own script averages the atoms' charges, and gives any maximum of the density on a bond between two like atoms of a non-metal or metalloid to those atoms.", "The remaining notes are on the crystal's structure and ground state.", "The gap in r²SCAN is typically 20 to 30% too narrow, by our tests."], "values": {"mean_charges_e": {"Y": 2.24, "Zr": 2.66, "O": -1.41}, "mean_basin_volumes_Å3": {"Y": 12.3, "Zr": 10.4, "O": 14.3}}, "structure": {"cell": {"a": 6.318, "b": 6.37, "c": 6.552, "alpha": 99.88, "beta": 98.48, "gamma": 99.61}, "sites": [["Y", "2i", 0.3027, 0.1345, 0.6097], ["Y", "2i", 0.3871, 0.6996, 0.8659], ["Zr", "1a", 0, 0, 0], ["Zr", "2i", 0.1518, 0.6025, 0.3301], ["O", "2i", 0.0224, 0.6787, 0.8824], ["O", "2i", 0.0787, 0.9126, 0.3046], ["O", "2i", 0.1716, 0.4303, 0.5747], ["O", "2i", 0.3138, 0.0662, 0.9406], ["O", "2i", 0.4113, 0.8115, 0.5656], ["O", "2i", 0.4137, 0.5837, 0.1795]], "relaxed_in": "r²SCAN", "starting_structure": "a calculated one from the Materials Project"}, "ground_state": {"method": "r²SCAN", "program": "our DFT code", "energy_above_hull_meV_per_atom": 0, "magnetic_order": "none"}, "run_times": {"this_property": ["Our DFT code, r²SCAN single point with Bader charges (19 atoms, 168 k-points): 21 s on 16 vCPUs (AMD EPYC)."]}}